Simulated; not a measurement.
{"formula": "Mg10Si3O14(OH)4", "space_group": "Pnnm", "property": "relaxed structure and ground state", "method": {"name": "B3LYP", "program": "dft", "in_general": "The crystal is relaxed with density functional theory in a plane-wave PAW code, using B3LYP, a hybrid functional that was fitted to molecules, with a fifth of exact exchange, with spin. DFT starts from a learned potential's guess (PET-MAD or PET-OMat) where that lies near the starting structure, and from the starting structure too where the guess goes far. A few collinear magnetic orders are tried wherever a moment survives, and the relaxation keeps the starting symmetry unless such an order lowers it. All this is at 0 K, for perfectly ordered crystals, without zero-point energy, spin–orbit coupling, a Hubbard U or long-range dispersion forces. Here r²SCAN relaxes each crystal first and searches its magnetic orders. B3LYP then relaxes it again on a coarser k-mesh, and its energy is corrected to the usual mesh by the change that r²SCAN shows between the two. In HSE06, where we tested it, that leaves an error of about 2 meV per atom in an insulator, and up to 20 in a metal. Where both functionals give a crystal no moments and a gap of over 0.15 eV, and r²SCAN shows that the coarser mesh displaces its structure, that is corrected in the same way."}, "structure": {"cell": {"a": 5.13, "b": 14.06, "c": 8.766}, "sites": [["Mg", "4e", 0, 0, 0.3419], ["Mg", "4f", 0, 0.5, 0.3214], ["Mg", "4g", 0.3292, 0.1741, 0], ["Mg", "8h", 0.1587, 0.8233, 0.1764], ["H", "8h", 0.0774, 0.1923, 0.3971], ["Si", "2a", 0, 0, 0], ["Si", "4g", 0.0142, 0.3765, 0], ["O", "4g", 0.0074, 0.2591, 0], ["O", "4g", 0.2914, 0.5858, 0], ["O", "4g", 0.3038, 0.9213, 0], ["O", "8h", 0.0175, 0.2478, 0.3414], ["O", "8h", 0.1438, 0.073, 0.1446], ["O", "8h", 0.1677, 0.4135, 0.1559]], "relaxed_in": "B3LYP", "starting_structure": "a published one from the Crystallography Open Database, whose coordinates are uncertain", "before_relaxation": {"space_group": "Pnn2", "cell": {"a": 5.109, "b": 14.024, "c": 8.733}, "sites": [["Mg", "2a", 0, 0, 0], ["Mg", "2a", 0, 0, 0.317], ["Mg", "2b", 0, 0.5, 0.3339], ["Mg", "2b", 0, 0.5, 0.9755], ["Mg", "4c", 0.1539, 0.176, 0.8383], ["Mg", "4c", 0.1642, 0.1775, 0.4873], ["Mg", "4c", 0.1721, 0.3269, 0.1572], ["H", "4c", 0.1, 0.8, 0.0625], ["H", "4c", 0.18, 0.73, 0.2125], ["Si", "2a", 0, 0, 0.6548], ["Si", "4c", 0.0141, 0.6234, 0.6574], ["O", "4c", 0.0048, 0.7402, 0.6555], ["O", "4c", 0.012, 0.7552, 0.0005], ["O", "4c", 0.022, 0.7505, 0.3174], ["O", "4c", 0.144, 0.924, 0.5094], ["O", "4c", 0.147, 0.9298, 0.8006], ["O", "4c", 0.153, 0.5855, 0.5026], ["O", "4c", 0.185, 0.5889, 0.8146], ["O", "4c", 0.1931, 0.5783, 0.1575], ["O", "4c", 0.2088, 0.9153, 0.1689]]}}, "values": {"volume_Å3_per_atom": 9.03, "density_g_per_cm3": 3.25, "formation_energy_eV_per_atom": -2.709, "band_gap_eV": 7.38, "least_direct_gap_eV": 7.38, "magnetic_order": "none"}, "measured": ["Measured at an unlisted temperature: a = 5.089 Å, b = 13.968 Å and c = 8.696 Å (Pacalo and Parise, American Mineralogist 77, 681, 1992; COD 9001445). That crystal was made under high pressure. The relaxed volume is 2.3% larger. In the measured cell, the relaxed fractional coordinates put every atom within 0.09 Å of its measured place.", "The calculation began from the structure of COD 9007379 (Koch-Müller et al., Physics and Chemistry of Minerals, 2005)."], "notes_on_the_results": {"notes": ["Relaxed Mg₁₀Si₃O₁₄(OH)₄: space group Pnnm, 70 atoms in the primitive cell, 9.03 Å³ per atom, 3.25 g/cm³", "The crystal began in space group Pnn2 with 70 atoms in the primitive cell, and ended within 0.03 Å of this higher symmetry.", "Neighbours: Mg1, Mg2 and Mg3 have 6 O at 2.02 to 2.31 Å [MgO₆ octahedron, uneven bonds, angles 72 to 100°]. Mg4 has 6 O at 1.98 to 2.20 Å [MgO₆ octahedron, uneven bonds, angles 74 to 100°]. H has 1 O at 0.97 Å, and faces 1 O at 1.87 Å (O–H···O 177°). Si1 has 6 O (4 at 1.79 and 2 at 1.91 Å) [SiO₆ octahedron]. Si2 has 4 O (2 at 1.65 and 2 at 1.66 Å) [SiO₄ tetrahedron]. O1 and O6 have 1 Si at 1.65 to 1.66 Å and 3 Mg at 2.04 to 2.14 Å. O2 has 1 Si at 1.65 Å and 2 Mg at 2.13 Å. O3 has 1 Si at 1.91 Å and 5 Mg (2 at 2.17, 2 at 2.20 and 1 at 2.31 Å). O4 has 1 H at 0.97 Å and 3 Mg (2 at 1.98 and 1 at 2.02 Å). O5 has 1 Si at 1.79 Å and 4 Mg at 2.12 to 2.15 Å. The shortest Mg–Mg distance is 2.77 Å, Mg–Si 2.97 Å and Si–Si 3.48 Å.", "DFT ends in this structure both from the starting structure and from a learned potential's guess. Those two relaxations were in r²SCAN, from whose result B3LYP went on.", "Formation energy: −2.709 eV per atom, from hcp Mg (space group P6_3/mmc), H₂ molecules, Si (space group Fd-3m) and O₂ molecules.", "Magnetism: no moments.", "r²SCAN had relaxed the crystal to 8.88 Å³ per atom.", "The first relaxation, in r²SCAN, raised the starting structure's symmetry, so B3LYP began with the higher symmetry.", "Band gap (B3LYP): 7.38 eV, direct, at Γ. On this structure r²SCAN's gap is 5.92 eV, and direct."]}, "run_times": {"this_calculation": ["The learned potential PET-MAD, first guess at the structure, which DFT may not use (70 atoms): 20 s on 4 vCPUs (AMD EPYC).", "r²SCAN single point, 4 runs (70 atoms): from 23 s (60 k-points) to 30 s (16 k-points, spin-polarised) on 16 vCPUs (AMD EPYC), summing to 1.7 min.", "r²SCAN single point (70 atoms, 6 k-points): 19 s on 4 vCPUs (AMD EPYC).", "r²SCAN relaxation, 2 runs (70 atoms): 39 s (12 k-points, 10 steps) and 45 s (16 k-points, 7 steps) on 16 vCPUs (Intel Xeon).", "B3LYP relaxation (70 atoms, 6 k-points, 5 steps): 55 s on 16 vCPUs (AMD EPYC).", "r²SCAN single point with band energies, 2 runs (70 atoms, 16 k-points): 10 s (bands at 5 k-points) and 27 s (bands at 46 k-points) on 16 vCPUs (AMD EPYC).", "B3LYP single point with band energies (70 atoms, 18 k-points, bands at 2 k-points): 38 s on 32 vCPUs (AMD EPYC).", "Together these used 97 vCPU-minutes."]}}